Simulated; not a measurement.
{"formula": "CdNp4O12", "space_group": "C2/m", "property": "Bader charges", "method": {"name": "r²SCAN+U (U = 1 eV on Np), with Bader's analysis of the density", "program": "our DFT code", "known_error": "In our tests on over 100 crystals, our DFT code's and VASP's mean charges of an element differed by 0.01 e in the median, and by about 0.3 e at most, in perchlorates, where our DFT code's match a calculation with all the electrons."}, "notes": ["Sites are numbered by element in the order of the structure's list, and are given only where an element's atoms differ by 0.05 e or more.", "A Bader charge is not an oxidation state: in a salt it's usually smaller, and in an alloy it also counts how the atoms share the space.", "Our own script averages the atoms' charges, and gives any maximum of the density on a bond between two like atoms of a non-metal or metalloid to those atoms.", "The values leave out spin–orbit coupling.", "The remaining notes are on the crystal's structure and ground state.", "The ground state's moments on neptunium are the spins alone, without the orbital moments that spin–orbit coupling brings. The real moments on neptunium, and their order, may be quite different, or they may vanish.", "With spin–orbit coupling a gap in r²SCAN+U is usually too narrow, so it needn't be nearer the real one than the gap without.", "r²SCAN+U can choose the wrong magnetic order, or give one to a crystal that really has none.", "With a U, an order of the f orbitals can distort a crystal far more than it really does."], "structure": {"cell": {"a": 11.361, "b": 8.072, "c": 8.168, "beta": 133.25}, "sites": [["Cd", "2a", 0, 0, 0], ["Np", "4e", 0.25, 0.25, 0], ["Np", "4f", 0.25, 0.25, 0.5], ["O", "4i", 0.2808, 0, 0.5702], ["O", "4i", 0.2928, 0, 0.005], ["O", "8j", 0.0122, 0.1918, 0.8103], ["O", "8j", 0.2176, 0.2893, 0.7205]], "relaxed_in": "r²SCAN+U (U = 1 eV on Np)", "starting_structure": "a calculated one from the Alexandria database"}, "values": {"mean_charges_e": {"Cd": 1.35, "Np": 2.85, "O": -1.06}, "charges_of_unlike_sites_e": {"Np1": 2.9, "Np2": 2.79, "O1": -1.05, "O2": -1.01, "O3": -1.1, "O4": -1.06}, "mean_basin_volumes_Å3": {"Cd": 14.7, "Np": 14.9, "O": 15.8}}, "ground_state": {"method": "r²SCAN+U", "program": "our DFT code", "energy_above_hull_meV_per_atom": 88, "magnetic_order": "antiferromagnetic"}, "notes_on_the_results": {"notes": ["The basins leave out 3% of the cell, where the density is under 0.001 electrons per bohr³.", "The remaining notes are on the crystal's structure and ground state.", "The crystal's relaxation began in space group Immm with 17 atoms in the primitive cell, and didn't keep that symmetry."]}, "run_times": {"this_property": ["Our DFT code, r²SCAN+U single point with Bader charges (17 atoms, 180 k-points, spin-polarised): 2.8 min on 16 vCPUs (Intel Xeon)."]}}